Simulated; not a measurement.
{"film": "amorphous In–Ga–Zn oxide (In:Ga:Zn = 3:2:1)", "defect": "none", "method": "Plane-wave PAW DFT in VASP 6.6.1, with the potentials In_d, Ga_d_GW, Zn, O and H, at 450 eV, in a periodic amorphous cell of about 72 metal atoms, made self-consistent at the one k-point (¼, ¼, ¼). Each run begins with a rough one in PBEsol, which in a charged cell gives a BRMIX warning, as it starts from neutral atoms. Every run is a single point at a structure that r²SCAN relaxed in our DFT code, in a cell that a learned potential had quenched. r²SCAN and LAK are meta-GGAs, and HSE06 is a screened hybrid. A shift is a core electron's binding energy, as XPS sees it, less its element's mean in the perfect cell. An initial-state shift has no hole, and is that of the depth of r²SCAN's 1s level, for the metals too. A shift with the hole comes from the cost in total energy of taking an electron from one atom's O 1s, In 3d, Ga 2p or Zn 2p shell and out of the cell, while the valence electrons relax, without spin, and the atoms and the other core electrons are held. That cost less the 1s level's depth is set against its mean over eight O, or two atoms of that metal, drawn at random from the perfect cell, and the difference is added to the initial-state shift. So a cell's drawn atoms of one element have the same mean shift in every method, and the methods' agreement on the metals is partly by construction. The crystals were relaxed in r²SCAN in VASP, and then run likewise. In, Ga and Zn count as bonded to O within 2.65, 2.35 and 2.5 Å, and to H within 2.45, 2.2 and 2.25, and H to O within 1.3.", "film's_making": "The film is modelled by 8 cubic, periodic and stoichiometric cells of 174 atoms, with no surface and no hydrogen of their own. A learned potential cooled each from a melt, at 10 K/ps from 1,900 to 700 K, at no pressure. r²SCAN relaxed the cells to zero pressure, though a cube keeps a shear stress of about 1 GPa, and aged them: it put a vacancy (neutral, and +2) or a proton at each O, or a hydride beside each metal atom, relaxed, undid that and relaxed again, and kept any form that was over 0.04 eV lower with no O–O or metal–metal bond. A wider search can still find lower ones. A sputtered or ALD film isn't made so, and its structure may differ.", "known_errors": "An initial-state shift can have the wrong sign beside a defect: in our first 450 or so defects, r²SCAN's hole added 0.4 to 1.0 eV at a hydroxyl, and took 0.3 to 1.0 eV from a metal with trapped electrons, 0.2 ± 0.1 from a hydride's metal and 0.1 ± 0.2 from an O beside a vacancy. Beside a charged defect that was alone, with no free carriers, the shifts would be roughly 0.2 eV higher for each positive charge and lower for each negative one, which can be 100% of them, and that isn't added. The few drawn atoms leave the zero of the shifts with a hole unsure by about 0.04 eV, or 8% of a shift of 0.5 eV. In five defects' cells, a cutoff of 600 eV or four k-points moved r²SCAN's shifts by at most 0.01 eV, or 2% of their mean size. Between gases, such shifts were within about 5% of those of PySCF with all electrons, though each metal had only two or three gases. No larger cell was tried, and no second code has repeated a film.", "lab_check": "Against hydroxyls' measured O 1s shifts in eight crystalline hydroxides and oxyhydroxides, r²SCAN's were 14% (0.16 eV) off on average, mostly too small, which passes our bar of 25%. LAK's and HSE06's were 12% off. In amorphous InGaZnO₄, ZnGa₂O₄ and ZnAl₂O₄, seven separations of O 1s from a metal's line, less the same in that metal's own oxide, were 92% (0.23 eV) off in r²SCAN, which misses that bar, though the sources themselves scatter by 0.1 to 0.3 eV. The shifts of metal–metal bonds in GaSe and InSe had the right sign and were 33% too small, but are too few for a test. No shift at a vacancy or a hydride was checked.", "series": "XPS shifts: perfect cells of amorphous In–Ga–Zn oxide (In:Ga:Zn = 3:2:1)", "cell": {"name": "cell 2", "atoms": "In36 Ga24 Zn12 O102", "side_Å": 13.08, "film's_density_g/cm³": 6.15}, "atoms": [{"line": "In 3d of atom 29", "neighbours": "O at 2.03, 2.07, 2.09, 2.23 and 2.27 Å; nearest metal Zn at 3.08 Å", "initial-state_shift_in_r²SCAN_eV": -0.12, "shift_with_the_hole_eV": {"r²SCAN": -0.11, "LAK": -0.11, "HSE06": -0.11}}, {"line": "In 3d of atom 35", "neighbours": "O at 2.06, 2.09, 2.15, 2.18 and 2.34 Å; nearest metal Zn at 3.01 Å", "initial-state_shift_in_r²SCAN_eV": 0.28, "shift_with_the_hole_eV": {"r²SCAN": 0.26, "LAK": 0.27, "HSE06": 0.26}}, {"line": "Ga 2p of atom 45", "neighbours": "O at 1.81, 1.88, 1.88 and 1.88 Å; nearest metal Ga at 2.92 Å", "initial-state_shift_in_r²SCAN_eV": -0.03, "shift_with_the_hole_eV": {"r²SCAN": -0.03, "LAK": -0.05, "HSE06": -0.05}}, {"line": "Ga 2p of atom 49", "neighbours": "O at 1.85, 1.87, 1.89 and 1.90 Å; nearest metal In at 3.01 Å", "initial-state_shift_in_r²SCAN_eV": 0.77, "shift_with_the_hole_eV": {"r²SCAN": 0.76, "LAK": 0.79, "HSE06": 0.78}}, {"line": "Zn 2p of atom 61", "neighbours": "O at 1.92, 1.94, 2.04 and 2.13 Å; nearest metal Ga at 3.02 Å", "initial-state_shift_in_r²SCAN_eV": 0.26, "shift_with_the_hole_eV": {"r²SCAN": 0.23, "LAK": 0.25, "HSE06": 0.25}}, {"line": "Zn 2p of atom 68", "neighbours": "O at 1.89, 1.96, 1.99 and 2.02 Å; nearest metal In at 2.98 Å", "initial-state_shift_in_r²SCAN_eV": -0.3, "shift_with_the_hole_eV": {"r²SCAN": -0.28, "LAK": -0.29, "HSE06": -0.29}}, {"line": "O 1s of atom 85", "neighbours_(and_how_many_O_each_metal_has)": "Ga at 1.83 Å (4 O), In at 2.10 Å (6 O), In at 2.20 Å (6 O)", "initial-state_shift_in_r²SCAN_eV": -0.43, "shift_with_the_hole_eV": {"r²SCAN": -0.31, "LAK": -0.29, "HSE06": -0.31}}, {"line": "O 1s of atom 103", "neighbours_(and_how_many_O_each_metal_has)": "Ga at 1.80 Å (5 O), Zn at 2.03 Å (5 O), In at 2.11 Å (6 O)", "initial-state_shift_in_r²SCAN_eV": -0.88, "shift_with_the_hole_eV": {"r²SCAN": -0.75, "LAK": -0.76, "HSE06": -0.77}}, {"line": "O 1s of atom 114", "neighbours_(and_how_many_O_each_metal_has)": "Zn at 1.94 Å (4 O), In at 2.09 Å (5 O), In at 2.10 Å (5 O)", "initial-state_shift_in_r²SCAN_eV": -0.3, "shift_with_the_hole_eV": {"r²SCAN": -0.37, "LAK": -0.35, "HSE06": -0.37}}, {"line": "O 1s of atom 121", "neighbours_(and_how_many_O_each_metal_has)": "Zn at 1.91 Å (4 O), In at 2.16 Å (5 O), In at 2.24 Å (6 O), In at 2.33 Å (6 O)", "initial-state_shift_in_r²SCAN_eV": 0.1, "shift_with_the_hole_eV": {"r²SCAN": -0.03, "LAK": -0.03, "HSE06": -0.02}}, {"line": "O 1s of atom 127", "neighbours_(and_how_many_O_each_metal_has)": "Ga at 2.00 Å (6 O), Zn at 2.02 Å (4 O), In at 2.19 Å (5 O), In at 2.35 Å (5 O)", "initial-state_shift_in_r²SCAN_eV": -0.38, "shift_with_the_hole_eV": {"r²SCAN": -0.52, "LAK": -0.52, "HSE06": -0.52}}, {"line": "O 1s of atom 128", "neighbours_(and_how_many_O_each_metal_has)": "Zn at 1.96 Å (4 O), In at 1.99 Å (4 O), In at 2.07 Å (5 O)", "initial-state_shift_in_r²SCAN_eV": 0.03, "shift_with_the_hole_eV": {"r²SCAN": 0.05, "LAK": 0.06, "HSE06": 0.08}}, {"line": "O 1s of atom 137", "neighbours_(and_how_many_O_each_metal_has)": "Ga at 2.00 Å (5 O), In at 2.06 Å (6 O), In at 2.11 Å (6 O), In at 2.20 Å (6 O)", "initial-state_shift_in_r²SCAN_eV": 0.07, "shift_with_the_hole_eV": {"r²SCAN": 0.13, "LAK": 0.11, "HSE06": 0.15}}, {"line": "O 1s of atom 155", "neighbours_(and_how_many_O_each_metal_has)": "Ga at 1.86 Å (5 O), Zn at 2.01 Å (5 O), In at 2.13 Å (6 O)", "initial-state_shift_in_r²SCAN_eV": -0.76, "shift_with_the_hole_eV": {"r²SCAN": -0.75, "LAK": -0.77, "HSE06": -0.8}}], "initial-state_shifts_of_all_its_atoms_in_r²SCAN_eV": {"In": {"atoms": 36, "standard_deviation": 0.32, "least": -0.8, "most": 0.52, "mean_by_neighbours,_where_three_or_more_have_them": {"the 16 with 5 O": 0.08, "the 18 with 6 O": -0.08}}, "Ga": {"atoms": 24, "standard_deviation": 0.33, "least": -0.66, "most": 0.77, "mean_by_neighbours,_where_three_or_more_have_them": {"the 16 with 4 O": 0.06, "the 6 with 5 O": -0.04}}, "Zn": {"atoms": 12, "standard_deviation": 0.39, "least": -0.73, "most": 0.52, "mean_by_neighbours,_where_three_or_more_have_them": {"the 8 with 4 O": 0.13, "the 4 with 5 O": -0.25}}, "O": {"atoms": 102, "standard_deviation": 0.4, "least": -0.88, "most": 0.97, "mean_by_neighbours,_where_three_or_more_have_them": {"the 4 with Ga2Zn": -0.17, "the 17 with In2Ga": -0.14, "the 3 with In2Ga2": 0.03, "the 14 with In2GaZn": 0.11, "the 5 with In2Zn": -0.12, "the 4 with In3": -0.27, "the 11 with In3Ga": 0.26, "the 9 with In3Zn": 0.19, "the 4 with In4": 0.05, "the 12 with InGa2": 0.13, "the 3 with InGa2Zn": 0.18, "the 11 with InGaZn": -0.49}}}, "mean_binding_energy_of_O_1s_less_a_metal_line's,_less_the_same_in_its_crystalline_oxide_eV": {"In 3d, against In₂O₃": {"r²SCAN": 0.01, "LAK": 0.01, "HSE06": -0.04}, "Ga 2p, against β-Ga₂O₃": {"r²SCAN": -0.33, "LAK": -0.31, "HSE06": -0.37}, "Zn 2p, against ZnO": {"r²SCAN": -0.39, "LAK": -0.36, "HSE06": -0.37}}, "mean_seconds_for_one_hole_on_16_vCPUs,_with_the_last_two_starting_from_r²SCAN's_orbitals": {"the start in PBEsol": 278, "r²SCAN": 452, "LAK": 653, "HSE06": 2740}, "run_times": ["r²SCAN ground state, with core levels and field gradients, in VASP (174 atoms): 671 s on 16 vCPUs (Intel Xeon).", "single points with a core hole in r²SCAN, then LAK, then HSE06, in VASP, 14 runs (174 atoms): 2,913 to 5,143 s each on 16 vCPUs (AMD EPYC, Intel Xeon).", "LAK ground state, with core levels and field gradients, in VASP (174 atoms): 831 s on 16 vCPUs (AMD EPYC).", "HSE06 ground state, with core levels and field gradients, in VASP (174 atoms): 2,844 s on 16 vCPUs (Intel Xeon)."]}